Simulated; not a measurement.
{"formula": "NaTaO3", "space_group": "Pnma", "property": "electronic permittivity and Born charges", "method": {"name": "HSE06 perturbation theory, with the ions held, on the structure from r²SCAN", "program": "dft", "known_error": "In our tests of HSE06 on 19 crystals without moments, the electronic permittivity was typically 2% from the measured one, and at worst 35% too low."}, "notes": ["The indices and the reflectance, at normal incidence, hold well below the gap and above the vibrations, and the polarisability is by Clausius and Mossotti's relation. A single permittivity is a mean over directions, and the single index and the reflectance follow from the mean electronic permittivity. The principal indices are listed lowest first, and the birefringence is their spread.", "Tensors have x along a and y in the plane of a and b, and a Born tensor is that of the atom at its site's listed position, with a row for each direction of the field. An element's sites are numbered in the structure's order.", "The structure's stability wasn't tested in HSE06.", "The values leave out spin–orbit coupling.", "The remaining notes are on the crystal's structure and ground state.", "In a wide-gap oxide of Ti, V, Nb, Ta, Mo or W, the gap in r²SCAN is typically 0 to 15% below the measured edge of absorption, by our tests.", "With spin–orbit coupling a gap in r²SCAN is usually too narrow, so it needn't be nearer the real one than the gap without."], "structure": {"cell": {"a": 5.522, "b": 7.77, "c": 5.455}, "sites": [["Na", "4c", 0.0258, 0.25, 0.5047], ["Ta", "4a", 0, 0, 0], ["O", "4c", -0.0139, 0.25, 0.0693], ["O", "8d", 0.2129, 0.5355, 0.2881]], "relaxed_in": "r²SCAN", "starting_structure": "a measured one from the Crystallography Open Database"}, "values": {"electronic_permittivity": 4.39, "refractive_index": 2.1, "principal_refractive_indices": [2.09, 2.096, 2.101], "birefringence": 0.012, "reflectance_below_the_gap": 0.125, "electronic_polarisability_Å3_per_formula_unit": 7.41, "electronic_permittivity_tensor": [[4.41, 0, 0], [0, 4.39, 0], [0, 0, 4.37]], "born_charges_e": [{"site": "Na", "mean": 1.09, "tensor": [[1.09, 0, -0.06], [0, 1.1, 0], [-0.04, 0, 1.09]]}, {"site": "Ta", "mean": 8.02, "tensor": [[8.07, -0.01, 0.7], [-0.19, 8.03, 0.88], [-0.7, -0.93, 7.96]]}, {"site": "O1", "mean": -3.04, "tensor": [[-1.52, 0, -0.1], [0, -6.01, 0], [0.11, 0, -1.59]]}, {"site": "O2", "mean": -3.04, "tensor": [[-3.82, 0.03, -2.24], [0.02, -1.56, -0.02], [-2.2, -0.02, -3.73]]}]}, "ground_state": {"method": "r²SCAN", "program": "dft", "energy_above_hull_meV_per_atom": 0, "magnetic_order": "none"}, "run_times": {"this_property": ["HSE06 single point (20 atoms, 18 k-points): 9 s on 16 vCPUs (AMD EPYC).", "HSE06 DFPT permittivity and Born charges with their ground state (20 atoms, 18 k-points, further k-points of its own for the field's response): 2.4 min on 16 vCPUs (AMD EPYC).", "Together these used 41 vCPU-minutes."]}}